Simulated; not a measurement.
{"material": "amorphous In₅₈Zn₂₄Ga₁₈ oxide", "family": "amorphous oxide semiconductors", "design": {"base": "In", "second": "Zn", "second_percent": 24, "third": "Ga", "third_percent": 18, "fourth": null, "fourth_percent": 0}, "nominal_atomic_percent": {"Ga": 7.56, "In": 24.37, "O": 57.98, "Zn": 10.08}, "method": "One cell of this glass, which learned potentials quenched from the melt and DFT then relaxed. One cell's values scatter about the glass's. Springs kept the hot anions from pairing. So fast a quench leaves more disorder than a real glass has, and the composition may really crystallise or unmix. VASP then calculated the cells in r²SCAN+rVV10 at one k-point, without spin. A cell counts as relaxed if no force is over 0.15 eV/Å. A learned potential proposes how the ions follow a strain or a field, and directions in which it slides are pinned. That can leave one cell's modulus a fifth too high. The moduli are Voigt's averages, an upper bound. Neighbours are counted within 1.32 times the cation's usual distance to its three nearest anions, and their means are over the cations. The mean bond length averages each kind of bond's median. The formation energy is from the elements' crystals and molecules, whose runs had their own cutoff and k-meshes, with no correction. The electrons' responses are plain r²SCAN's. The spectrum is of independent electrons on a finer mesh, with the empty bands raised by HSE06's shift. Tauc's line is fitted where α is 30,000 to 200,000 per cm, and no gap is given where it ends well below the cells' lowest transitions. The index is at 633 nm, from ε∞ in a finite field, with that spectrum's dispersion.", "check_against_measurements": {"summary": "Against measurements on dense films and bulk glasses of oxides and oxynitrides, this method's mean error, and its root-mean-square error in a change, were: density 1% low and 5% (45 cases); Young's modulus 18% low and 21% (29 cases); index 1% high and 3% (34 cases); dielectric constant κ 3% low and 37% (76 cases); Tauc gap 13% low and 23% (31 cases, and 1 with no value). Over amorphous materials of all sorts, they were 1% high and 2% for 50 bond lengths, and 1% high and 13% for 53 coordination numbers. No formation energy or thermal conductivity was compared.", "properties": {"density": {"bar": "met", "least_change_taken_as_resolved": "12%"}, "Young's modulus": {"bar": "missed, with an error in a change of 21% (23% among films), against a bar of 11% and 64% for predicting no change", "least_change_taken_as_resolved": "26%"}, "refractive index": {"bar": "missed, with an error in a change of 4.1% among films, against a bar of 3.5% and 19% for predicting no change", "least_change_taken_as_resolved": "7%"}, "dielectric constant κ": {"bar": "missed, with an error in a change of 37% (45% among films), against a bar of 15% and 90% for predicting no change", "least_change_taken_as_resolved": "57%"}, "mean bond length": {"bar": "missed, with an error in a change of 2.7% among films, against a bar of 2% and 22% for predicting no change", "least_change_taken_as_resolved": "4%"}, "mean coordination number": {"bar": "missed, with an error in a change of 13% (15% among films), against a bar of 10% and 69% for predicting no change", "least_change_taken_as_resolved": "17%"}}}, "atoms_in_the_cell": {"Ga": 8, "In": 24, "O": 58, "Zn": 10}, "density_g_per_cm3": 6.235, "youngs_modulus_gpa": 107.622, "mean_coordination": 5.0, "mean_bond_length_angstrom": 2.074, "formation_energy_ev_per_atom": -1.79, "bulk_modulus_gpa": 112.944, "shear_modulus_gpa": 40.122, "failures": [], "structure_from_the_learned_potential": {"cubic_cell_side_angstrom": 10.943, "positions_angstrom": {"Ga": [[5.458, 5.938, 5.744], [4.654, 10.808, 6.369], [1.938, 10.781, 4.759], [9.45, 0.472, 6.127], [5.179, 1.133, 1.352], [10.898, 1.515, 1.563], [1.59, 3.981, 2.381], [7.154, 10.554, 8.116]], "In": [[7.556, 9.924, 0.438], [10.018, 10.57, 9.163], [7.213, 7.233, 1.856], [7.712, 8.718, 5.829], [0.845, 3.125, 5.589], [6.481, 2.69, 6.78], [2.092, 8.002, 2.741], [2.612, 5.791, 10.875], [9.577, 4.451, 0.445], [4.516, 1.263, 9.486], [6.067, 4.224, 10.032], [1.327, 2.639, 10.098], [3.925, 2.742, 4.448], [9.884, 9.554, 3.439], [8.257, 7.435, 9.172], [5.299, 7.13, 8.793], [6.627, 0.605, 3.982], [10.876, 8.453, 6.554], [2.558, 6.134, 5.763], [8.695, 5.418, 6.503], [10.311, 6.206, 3.612], [10.502, 7.413, 0.476], [4.416, 8.72, 0.551], [0.288, 5.668, 8.587]], "O": [[1.472, 7.107, 7.256], [4.526, 5.587, 10.143], [5.775, 9.758, 5.272], [1.182, 7.082, 10.047], [2.86, 10.608, 6.427], [7.467, 2.541, 3.582], [4.302, 6.045, 7.198], [5.199, 1.493, 5.622], [7.694, 0.935, 6.893], [8.399, 8.948, 2.068], [8.832, 4.908, 4.482], [9.163, 6.118, 1.787], [6.914, 5.856, 8.789], [5.571, 8.611, 2.309], [9.19, 9.782, 7.142], [1.306, 6.76, 4.281], [1.55, 2.445, 1.284], [0.128, 0.712, 10.743], [0.251, 10.138, 5.224], [8.378, 10.528, 4.632], [8.092, 3.709, 7.473], [9.419, 8.876, 10.319], [3.296, 4.153, 3.042], [4.925, 10.748, 0.098], [10.445, 3.473, 9.724], [2.535, 1.428, 8.99], [0.356, 4.11, 3.745], [2.922, 9.515, 3.877], [0.791, 9.589, 8.324], [10.07, 1.963, 5.248], [7.013, 0.598, 1.719], [2.079, 1.674, 4.604], [2.409, 9.143, 0.959], [10.738, 4.393, 6.951], [0.92, 5.151, 1.107], [9.636, 2.761, 1.839], [0.21, 10.914, 2.443], [6.913, 8.679, 7.925], [2.747, 4.017, 6.072], [10.613, 1.135, 7.721], [5.333, 0.026, 8.062], [6.674, 8.027, 10.8], [3.89, 8.408, 9.465], [9.531, 7.893, 4.856], [0.067, 8.036, 2.356], [4.758, 1.235, 3.094], [3.422, 6.842, 1.576], [5.144, 3.11, 8.38], [2.088, 4.461, 9.204], [9.623, 6.961, 7.556], [5.682, 4.15, 5.284], [7.633, 3.728, 0.258], [7.967, 0.141, 9.677], [4.276, 6.782, 4.558], [4.985, 2.524, 0.152], [7.08, 6.713, 5.816], [9.637, 6.055, 10.045], [6.264, 5.554, 2.517]], "Zn": [[7.666, 2.403, 1.583], [9.413, 3.068, 3.855], [4.406, 5.713, 2.773], [7.032, 4.424, 3.796], [1.2, 10.393, 0.71], [2.12, 8.307, 8.828], [9.73, 2.875, 8.0], [1.589, 0.324, 7.74], [4.699, 8.724, 3.991], [3.582, 4.252, 7.944]]}}, "structure_relaxed_by_dft": {"cubic_cell_side_angstrom": 10.925, "positions_angstrom": {"Ga": [[5.433, 5.929, 5.735], [4.636, 10.771, 6.361], [1.916, 10.768, 4.735], [9.457, 0.461, 6.099], [5.166, 1.119, 1.361], [10.866, 1.517, 1.576], [1.6, 3.976, 2.377], [7.158, 10.534, 8.083]], "In": [[7.486, 9.932, 0.431], [9.998, 10.559, 9.158], [7.216, 7.222, 1.85], [7.701, 8.692, 5.818], [0.84, 3.124, 5.587], [6.47, 2.68, 6.749], [2.095, 7.985, 2.734], [2.619, 5.78, 10.84], [9.559, 4.447, 0.445], [4.529, 1.257, 9.473], [6.066, 4.215, 9.995], [1.334, 2.633, 10.083], [3.917, 2.731, 4.443], [9.861, 9.535, 3.421], [8.245, 7.425, 9.155], [5.299, 7.122, 8.769], [6.612, 0.595, 3.989], [10.859, 8.438, 6.544], [2.542, 6.129, 5.762], [8.664, 5.406, 6.511], [10.293, 6.19, 3.613], [10.484, 7.418, 0.47], [4.424, 8.687, 0.54], [0.292, 5.666, 8.573]], "O": [[1.467, 7.099, 7.254], [4.541, 5.59, 10.134], [5.773, 9.727, 5.268], [1.184, 7.079, 10.039], [2.839, 10.569, 6.413], [7.431, 2.536, 3.608], [4.279, 6.043, 7.192], [5.173, 1.48, 5.619], [7.687, 0.937, 6.853], [8.393, 8.943, 2.032], [8.816, 4.899, 4.488], [9.148, 6.104, 1.791], [6.916, 5.834, 8.741], [5.579, 8.598, 2.303], [9.157, 9.762, 7.147], [1.289, 6.774, 4.296], [1.552, 2.434, 1.284], [0.111, 0.71, 10.736], [0.223, 10.135, 5.23], [8.366, 10.503, 4.615], [8.072, 3.688, 7.462], [9.393, 8.868, 10.294], [3.31, 4.144, 3.034], [5.012, 10.701, 0.084], [10.435, 3.466, 9.718], [2.541, 1.402, 9.001], [0.367, 4.122, 3.747], [2.915, 9.485, 3.882], [0.771, 9.577, 8.304], [10.07, 1.956, 5.216], [7.009, 0.61, 1.746], [2.07, 1.68, 4.594], [2.444, 9.166, 0.978], [10.716, 4.39, 6.945], [0.928, 5.147, 1.098], [9.607, 2.773, 1.851], [0.23, 10.899, 2.467], [6.887, 8.65, 7.906], [2.742, 4.007, 6.056], [10.605, 1.139, 7.707], [5.327, 0.017, 8.05], [6.655, 7.999, 10.772], [3.881, 8.39, 9.445], [9.509, 7.878, 4.84], [0.075, 8.031, 2.346], [4.723, 1.21, 3.101], [3.416, 6.833, 1.561], [5.141, 3.091, 8.36], [2.09, 4.448, 9.183], [9.603, 6.96, 7.538], [5.656, 4.137, 5.276], [7.625, 3.71, 0.234], [7.949, 0.158, 9.659], [4.251, 6.767, 4.54], [4.963, 2.521, 0.166], [7.063, 6.698, 5.776], [9.622, 6.047, 10.025], [6.265, 5.537, 2.486]], "Zn": [[7.626, 2.43, 1.601], [9.382, 3.071, 3.855], [4.41, 5.707, 2.754], [7.017, 4.432, 3.799], [1.208, 10.39, 0.718], [2.11, 8.318, 8.82], [9.71, 2.867, 8.003], [1.588, 0.332, 7.722], [4.7, 8.694, 3.987], [3.576, 4.227, 7.917]]}}, "run_times": ["melt and quench on the learned potential PET-MAD-S 1.6 (with VASP's single points, to correct its pressure), 6 runs (100 atoms): 1,924 to 5,469 s each on 16 vCPUs (AMD EPYC, Intel Xeon).", "r²SCAN+rVV10 relaxation in VASP, 6 runs (100 atoms): 2,197 to 15,245 s each on 16 vCPUs (AMD EPYC, Intel Xeon).", "r²SCAN response to a field in VASP, 3 runs (100 atoms): 2,860 to 3,210 s each on 16 vCPUs (AMD EPYC).", "r²SCAN+rVV10 force constants in VASP, 3 runs (100 atoms): 1,662 to 1,717 s each on 16 vCPUs (AMD EPYC, Intel Xeon).", "r²SCAN+rVV10 elastic constants in VASP, 5 runs (100 atoms): 2,500 to 3,728 s each on 16 vCPUs (AMD EPYC, Intel Xeon).", "HSE06 levels in VASP, 3 runs (100 atoms): 272 to 500 s each on 16 vCPUs (AMD EPYC, Intel Xeon).", "r²SCAN optical spectrum in VASP, 3 runs (100 atoms): 1,981 to 2,038 s each on 16 vCPUs (AMD EPYC)."]}